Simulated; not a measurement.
{"formula": "BaGe2", "space_group": "I4_1/amd", "property": "relaxed structure and ground state", "method": {"name": "r²SCAN+D3", "program": "dft", "in_general": "The crystal is relaxed with density functional theory in a plane-wave PAW code, using r²SCAN+D3, with spin. That is r²SCAN, a meta-GGA functional, with the D3(BJ) correction for dispersion forces. DFT starts from a learned potential's guess (PET-MAD or PET-OMat) where that lies near the starting structure, and from the starting structure too where the guess goes far. A few collinear magnetic orders are tried wherever a moment survives, and the relaxation keeps the starting symmetry unless such an order lowers it. All this is at 0 K, for perfectly ordered crystals, without zero-point energy, spin–orbit coupling or a Hubbard U. D3 adds an attraction between pairs of atoms, whose strength goes by their elements and their numbers of neighbours. It is used with Becke–Johnson damping and without its three-body term. D4 has one, but its pair terms differ too, since they depend on charges and have other fitted numbers. In the binding between layers, chains or molecules, that difference outweighed the triples in about half of 38 crystals that we compared. For some elements the pairs' strength can change abruptly with the number of neighbours, which put steps of up to 75 meV per atom in the energies of their measured crystals as we scaled the cells. Such steps turned up with Cr, Mn, Fe, Co, Ni, Ge, Mo, Tc, Ru, Pd, In, Sn, W, Re, Tl and Pb, though seldom with some of them."}, "notes": ["The dispersion term of r²SCAN+D3 can change abruptly with an atom's number of neighbours. As we scaled measured crystals' cells, this put steps of up to 5 meV per atom in the energies of some with Ge. We didn't check this crystal or its elements' references for such a step. One could make its cell and energy wrong."], "values": {"volume_Å3_per_atom": 27.64, "density_g_per_cm3": 5.66, "formation_energy_eV_per_atom": -0.602, "band_gap_eV": 0.0, "magnetic_order": "none"}, "structure": {"origin_choice": 2, "cell": {"a": 4.759, "c": 14.65}, "sites": [["Ba", "4a", 0, 0.75, 0.125], ["Ge", "8e", 0, 0.25, 0.2919]], "relaxed_in": "r²SCAN+D3", "starting_structure": "a measured one from the Crystallography Open Database", "before_relaxation": {"space_group": "I4_1/amd", "origin_choice": 2, "cell": {"a": 4.769, "c": 14.737}, "sites": [["Ba", "4a", 0, 0.75, 0.125], ["Ge", "8e", 0, 0.25, 0.2918]]}}, "measured": ["Measured at an unlisted temperature: a = 4.769 Å and c = 14.737 Å (Zeitschrift für Naturforschung B 35, 397, 1980; COD 7221343). That crystal was made under high pressure. The relaxed volume is 1.0% smaller. In the measured cell, the relaxed fractional coordinates put every atom within 0.01 Å of its measured place."], "notes_on_the_results": {"notes": ["Relaxed BaGe₂: space group I4_1/amd, 6 atoms in the primitive cell, 27.64 Å³ per atom, 5.66 g/cm³", "Neighbours: Ba has 12 Ge (4 at 3.41 and 8 at 3.58 Å). Ge has 3 Ge (1 at 2.44 and 2 at 2.68 Å) and 6 Ba (2 at 3.41 and 4 at 3.58 Å).", "Formation energy: −0.602 eV per atom, from bcc Ba (space group Im-3m) and Ge (space group Fd-3m).", "Magnetism: no moments survive from a start with parallel spins.", "Band gap (r²SCAN+D3): none, so it is a metal. The density of states at the Fermi level, averaged over about 0.1 eV, is 0.36 per eV per atom."]}, "run_times": {"this_calculation": ["r²SCAN+D3 single point, 4 runs (6 atoms): from 5 s (243 k-points, light settings) to 11 s (512 k-points) on 4 vCPUs (AMD EPYC), summing to 29 s.", "r²SCAN+D3 relaxation (6 atoms, 243 k-points, 5 steps): 12 s on 4 vCPUs (AMD EPYC).", "r²SCAN+D3 single point with band energies (6 atoms, 256 k-points, bands at 128 k-points): 13 s on 4 vCPUs (AMD EPYC).", "s-dftd3, D3 dispersion energies at several volumes (6 atoms): 1 s on 4 vCPUs (Intel Xeon).", "Together these used 3.7 vCPU-minutes."]}}